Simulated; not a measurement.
{"formula": "Mg2HgSe3", "space_group": "Cc", "property": "point defect", "of": {"defect": "Se vacancy", "site": ["Se", "4a", 0.3707, 0.0876, 0.116]}, "method": {"name": "HSE06 supercell at one k-point, with the atoms held where r²SCAN+rVV10 left them after a search in PBEsol, and corrected for its size", "program": "VASP 6.6.1, with our DFT code for the band gap and the permittivities, and pydefect 0.10.1 for the correction", "known_error": "Seven anion vacancies' levels were 0.5 eV from measured ones on average."}, "notes": ["Charges from +2 to −2 were calculated, in a supercell of 48 atoms whose images lie 11.2 Å apart. There, at one mean-value k-point, away from Γ, VASP relaxed 16 defect structures with PBEsol, and then, with r²SCAN+rVV10, the best at each charge that the defect held. A relaxation stops, often at its first step in the second functional, once it is predicted to gain under 4 meV more in the first or 8 meV in the second, and that gain is counted. One that runs out of steps may have up to 50 meV left. The size correction (after Kumagai and Oba) uses a static permittivity of 9.6 to 10.8 by axis. Of three sites it is on the one that is lowest at a charge of +2, by 0.42 and 0.43 eV in PBEsol. Its other charges were started only there, and on another site its levels may differ.", "Only the nearest neighbours are listed, so longer bonds may be left out.", "The remaining notes are on the crystal's structure and ground state.", "The gap in r²SCAN+rVV10 is typically 20 to 30% too narrow, by our tests."], "caution": "Some of these results are doubtful; see the notes after them.", "values": {"host_band_gap_eV": 2.2, "stable_charges": [2, 0, -2], "transition_levels": [{"charges": "+2/0", "above_valence_band_eV": 1.29, "below_conduction_band_eV": 0.91}, {"charges": "0/-2", "above_valence_band_eV": 2.16, "below_conduction_band_eV": 0.04}]}, "structure": {"cell": {"a": 7.337, "b": 12.709, "c": 7.361, "beta": 109.6}, "sites": [["Mg", "4a", 0, 0.0821, 0], ["Mg", "4a", 0.0043, 0.2491, 0.5003], ["Hg", "4a", 0.0036, 0.4137, -0.0001], ["Se", "4a", 0.3707, 0.0876, 0.116], ["Se", "4a", 0.3745, 0.2571, 0.6309], ["Se", "4a", 0.3896, 0.4161, 0.1309]], "relaxed_in": "r²SCAN+rVV10", "starting_structure": "a calculated one from the Alexandria database"}, "ground_state": {"method": "r²SCAN+rVV10", "program": "our DFT code", "energy_above_hull_meV_per_atom": 33, "magnetic_order": "none"}, "notes_on_the_results": {"notes": ["VASP then ran HSE06 on six of the defect's structures and on the perfect cell, with the atoms held. Those are the states that were stable in r²SCAN or might become so, and the hybrid hasn't tested any other charge. The valence-band top is the perfect cell's highest level, moved by r²SCAN's step from its k-point to the true top, and the gap of 2.2 eV is HSE06's by our DFT code. These values leave out spin–orbit coupling, which narrows the ground state's gap by 0.10 eV.", "As the Fermi level rises through the gap, the defect's charge goes from +2 to 0, then −2. (+2/0) lies 1.29 eV above the valence-band top and 0.91 eV below the conduction-band bottom. It takes more than one electron at once (negative U), and there the charge +1 lies 0.54 eV higher. (0/−2) lies 2.16 eV above the valence-band top and 0.04 eV below the conduction-band bottom. It takes more than one electron at once (negative U), and there the charge −1 lies 0.16 eV higher.", "Counting from the valence-band top, the study from r²SCAN+rVV10's energies, in the same gap, has (+2/0) at 1.06 eV; (0/−2) at 2.00 eV.", "At a charge of +2, its 2 nearest Mg (at first 2.56 Å away) move about 0.65 Å outwards, and its 2 nearest Hg (at first 2.67 Å away) move about 0.65 Å outwards. At a charge of 0, its 2 nearest Mg (at first 2.56 Å away) move about 0.2 Å outwards, and its 2 nearest Hg (at first 2.67 Å away) move about 0.85 Å inwards. At a charge of −2, one Hg atom nearby moves 1.5 Å towards the site, and then has 1 Mg at 2.71 Å, 2 Se at 3.02 to 3.05 Å and 1 Hg at 3.17 Å, while one other Hg atom moves 1.3 Å towards the site.", "That near the conduction-band bottom, and at so high a charge, (0/−2) may not lie in the gap at all, given the error of the correction for the cell's size."]}, "run_times": {"this_property": ["Our DFT code, r²SCAN single point, 2 runs (12 atoms): 9 s (3×3×3 k-mesh) and 46 s (5×5×5 k-mesh) on 4 vCPUs.", "Our DFT code, r²SCAN single point with band energies, 2 runs (12 atoms, 3×3×3 k-mesh): 12 s (bands at 13 k-points) and 52 s (bands at 78 k-points) on 4 vCPUs.", "Our DFT code, HSE06 single point with band energies (12 atoms, 3×3×3 k-mesh, bands at 2 k-points): 83 s on 16 vCPUs (AMD EPYC).", "Our DFT code, r²SCAN single point with band energies (12 atoms, 4×4×4 k-mesh, bands at 4 k-points): 14 s on 4 vCPUs (AMD EPYC 9R45).", "Our DFT code, r²SCAN DFPT Γ-point phonons, permittivity and Born charges with their ground state (12 atoms, 60 k-points, further k-points of its own for the field's response): 4.9 min on 4 vCPUs (AMD EPYC 9R45).", "pydefect, finite-size charge corrections, 24 runs: 2 to 3 s each on 4 vCPUs (AMD EPYC), summing to 53 s.", "Its runs, timed or not, include those on the perfect crystal, and the semilocal search for the defect's structures."]}}